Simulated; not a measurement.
{"what": "the F 1s, Si 2p and O 1s XPS lines at a defect", "defect": "one of the stack's own Si–Si bonds", "passivant": "F", "place": "1.0 Å into the Si from interface 1, Si(001) under Si₄O₅N₂", "stack": "Si₄O₅N₂ on Si(001)", "series": ["XPS lines: the passivants of one bond (at Si109–Si110, one of the stack's own Si–Si bonds) in a stack of Si₄O₅N₂ on Si(001), by the passivant"], "model": "The clean cell has 236 atoms and is 11.5 × 11.5 Å in the plane. It repeats 18 Å of Si and 11 Å of amorphous Si₄O₅N₂, with no vacuum. In the plane the Si has r²SCAN's lattice constant (a = 5.444 Å). The film is one small, fully bonded network of about 2.4 g/cm³, which stands in for the glass. The channel's atoms with one, two and three bonds to O or N number 4, 4 and 1 at interface 1, and 4, 5 and 3 at interface 2. The cell is one of 48 networks that were annealed by switching bonds under a model of springs, with six H atoms on chosen sorts of site. The learned potential PET-MAD relaxed the lowest, and r²SCAN chose among eight for a low energy, a clean gap, a small field in the channel and a usual density. The cell was aged until 47 anneals and pushes with PET-MAD proposed nothing that r²SCAN put 0.01 eV lower. r²SCAN then relaxed its atoms and its period. A real interface has many local structures, and this is only one.", "method": "XPS binding energies by ΔSCF in VASP 6.6.1, with plane waves to 420 eV and PAW potentials, in the screened hybrid HSE06, the meta-GGA r²SCAN and the GGA PBEsol, each self-consistent. A binding energy is the total energy with one core electron taken from one atom, less the ground state's, with the atoms held. The valence electrons relax about the hole. The hole is spherical and has no spin, and the other core electrons are frozen, so there are no multiplets, spin–orbit splittings, satellites or widths. The structures were relaxed beforehand in our DFT code's HSE06. The runs have the one k-point (¼, ¼, ¼). The electron leaves the cell, and the hole's periodic images are removed by this study's own solution of Komsa and Pasquarello's model, with the layers' calculated optical permittivities. That leaves a lone hole at its nearest interface, with the thick layer on each side going on for ever, and with any layer of under 8.5 Å between them as it is. No layer has free carriers. The defect has the lowest form that a search found near its site, from starts that were built by rule or proposed by learned potentials. It's named as it was built, and its bonds show what it became. Only a few of the added and near atoms have a hole. Most near ones were picked for a bond to an added atom or for the largest change of their potential in our DFT code, so they aren't typical. Each charge has the spin that a search for lower electronic states found in our DFT code, and keeps it with the hole. Of the charges that stayed at the defect, those given are up to three that HSE06 has lowest as the Fermi level crosses the gap of Si, with the one at its top, and the neutral one of a bare O vacancy. None under −4 was tried, and those over +4 only for some impurities and added protons. The defect's own images are removed by that model too, with static permittivities, and its cell is lined up with the clean stack at the far atoms. The PAW files are F, H, N, O and Si_GW. VASP's warning from BRMIX comes once, as a charged cell's run starts from neutral atoms' densities, and is harmless there. Where mixing didn't settle, a run went on by direct minimisation, and any error from FEXCP is that first try's.", "known_errors": "Against measurements, this study's HSE06 values (r²SCAN's at metals) were off on average by 0.32 eV (28.4%) in 55 shifts of atoms at interfaces or defects (with the right sign in 50 of the 51 of 0.3 eV or more), 0.33 eV (12.1%) in 16 shifts between layers (with the right sign in 16 of the 16 of 0.3 eV or more) and 0.42 eV (42% of a typical shift of 1 eV) in 38 lines counted from another element's or from a metal's Fermi level. Our marks are 25% with nine right signs in ten for each of the first two groups, and 0.5 eV for the third. By those, the first misses. Without GeO₂'s values, whose miss led us to change Ge's PAW file, the first group was 0.29 eV (26.6%) off, and the first misses. 49 more measured values have no calculated one. A measured peak's assignment to a bonding is itself often inferred, and some were measured on another shell, as Ga's and Ge's 3d. Of the shifts in the first two groups, Si's 36 were 0.20 eV (10.8%) off; O's 12 were 0.50 eV (32.1%) off. As a test of the frozen core, HSE06's shifts between gas molecules were set against all-electron ΔSCF in PySCF: F 1s was, on average over 9 shifts, 0.05 eV (3%) off, mostly too large; Si 2p was, on average over 5 shifts, 0.26 eV (12%) too large; O 1s was, on average over 15 shifts, 0.02 eV (1%) off. In r²SCAN, a cell of twice the area moved six shifts in three clean stacks by up to 0.04 eV (4% of a shift of 1 eV), and a 4 × 4 mesh of k-points by up to 0.01. A shift between two layers includes this model's interface dipole. Its error can only be judged from the band offsets, which have the functional's own error too. Over this study's defects the size checks average 0.02, 0.03 and 0.07 eV at charges 0, ±1 and ±2 (about 9, 3 and 6% of the initial-state changes), though far-reaching forms have none. At ±3 and ±4, where few have one, the correction for the defect's images averages 0.4 eV (25%). No higher charge has one, so those are the least sure. ", "notes": ["With the defect in charge 0, the stack's own bond Si112–H119 has broken.", "With the defect in charge −1, Si110 lies 1.5 Å from its own site in the clean stack; the stack's own bond Si112–H119 has broken.", "An unpaired electron splits the lines of the atoms that it lies on, and the values are of the mean.", "No value is given where the hole pulls an empty level under the filled ones, and draws electrons into it, which sudden photoemission need not do. That is so in r²SCAN and PBEsol for Si109 in charge +1."], "conventions": "A shift is positive where the binding energy is higher, and counts from a layer's mean line in the clean stack: Si 2p from that of the Si and O 1s from that of the amorphous Si₄O₅N₂. A mean line is that of the layer's regular inner atoms, with their mean initial state and the mean screening of up to three of them. A shift's initial-state part is that of the core's Kohn–Sham level in the ground state, and its final-state part is the rest, which comes from how the hole is screened. Each binding energy is calculated as a difference from the same line in a gas, and put on an absolute scale by the measured F 1s at 694.23 eV in HF (as given in Huang, J. Chem. Theory Comput., 20, 7990, 2024), Si 2p at 107.3 eV in SiH₄ (as given in Ozaki, arXiv:1607.05544, 2016) and O 1s at 539.9 eV in H₂O (as given in Huang, J. Chem. Theory Comput., 20, 7990, 2024). A shift uses no measured value. The valence edge of Si is its bulk's, at the layer's middle in the clean stack, in each functional's own bands, and a crystal's includes spin–orbit coupling. Its distance from this cell's last filled level is our DFT code's, with r²SCAN's for PBEsol. A measurement from the Fermi level is higher by that level's height over the edge. An IAO charge is an atom's charge in our DFT code's intrinsic atomic orbitals, in HSE06, without the hole. Atoms keep their numbers in the clean stack. A depth counts from the plane that divides two layers, which an interface's own atoms can lie on either side of. Both interfaces are Si(001) under Si₄O₅N₂. Added atoms follow the last. A change is an atom's binding energy with the defect, less its own in the clean stack. Places in Å count from the defect's centre, with z across the layers.", "mean_lines_of_the_clean_stack": [{"line": "Si 2p", "layer": "Si", "inner_atoms": 81, "of_which_a_hole_counts_in_the_mean": 1, "shift_eV": "the zero", "Si 2p binding energy from the valence edge of Si, eV": {"HSE06": 99.16, "r²SCAN": 99.3, "PBEsol": 99.62}, "standard_deviation_of_their_initial_state_shifts_in_PBEsol_eV": 0.12, "slope_of_the_layer's_initial_state_shifts_along_z_in_PBEsol_eV_per_nm": 0.03, "part of the line that is screening by the other layers, in the continuum model, eV": 0.02}, {"line": "Si 2p", "layer": "amorphous Si₄O₅N₂", "inner_atoms": 14, "of_which_a_hole_counts_in_the_mean": 3, "shift_eV": {"HSE06": 3.64, "r²SCAN": 3.76, "PBEsol": 3.39}, "Si 2p binding energy from the valence edge of Si, eV": {"HSE06": 102.8, "r²SCAN": 103.06, "PBEsol": 103.01}, "standard_deviation_of_their_initial_state_shifts_in_PBEsol_eV": 0.24, "slope_of_the_layer's_initial_state_shifts_along_z_in_PBEsol_eV_per_nm": -0.26, "part of the line that is screening by the other layers, in the continuum model, eV": -0.2}, {"line": "O 1s", "layer": "amorphous Si₄O₅N₂", "inner_atoms": 17, "of_which_a_hole_counts_in_the_mean": 3, "shift_eV": "the zero", "O 1s binding energy from the valence edge of Si, eV": {"HSE06": 532.01, "r²SCAN": 532.35, "PBEsol": 532.5}, "standard_deviation_of_their_initial_state_shifts_in_PBEsol_eV": 0.14, "slope_of_the_layer's_initial_state_shifts_along_z_in_PBEsol_eV_per_nm": -0.26, "part of the line that is screening by the other layers, in the continuum model, eV": -0.19}], "the_same_atoms_in_the_clean_stack": [{"atom": "Si109", "place": "0.9 Å into the Si from interface 1", "bonds_angstrom": {"O222": 1.649, "Si105": 2.386, "Si100": 2.439, "Si110": 2.507}, "iao_charge": 0.55, "Si 2p shift, eV": {"HSE06": 1.26, "r²SCAN": 1.26, "PBEsol": 1.12}, "parts_of_PBEsol's_shift_eV": {"initial_state": 0.89, "final_state": 0.23}}, {"atom": "Si110", "place": "1.1 Å into the Si from interface 1", "bonds_angstrom": {"O224": 1.648, "Si101": 2.339, "Si102": 2.379, "Si109": 2.507}, "iao_charge": 0.55, "Si 2p shift, eV": {"HSE06": 1.04, "r²SCAN": 1.05, "PBEsol": 0.93}, "parts_of_PBEsol's_shift_eV": {"initial_state": 0.66, "final_state": 0.27}}, {"atom": "O222", "place": "0.6 Å into the amorphous Si₄O₅N₂ from interface 1", "bonds_angstrom": {"Si180": 1.625, "Si109": 1.649}, "bond_angles_degrees": [168], "iao_charge": -0.9, "O 1s shift, eV": {"HSE06": -0.78, "r²SCAN": -0.79, "PBEsol": -0.77}, "parts_of_PBEsol's_shift_eV": {"initial_state": 0.08, "final_state": -0.85}}], "with_the_defect": [{"charge": "+1", "net_spin_moment_mu_B": 0, "Fermi levels at which our DFT code's HSE06 has it lowest of the charges that stayed at the defect, in eV over the valence edge of Si where that layer comes nearest, in a gap of 1.13 eV": [0.0, 1.05], "place": "0.9 Å into the Si from interface 1", "new_bonds_angstrom": {"Si109–H119": 1.8, "Si110–F237": 1.66}, "broken_bonds_angstrom": {"Si109–Si110": 3.76}, "atoms_with_a_hole": [{"atom": "F237", "which": "added", "place": "0.6 Å into the Si from interface 1", "bonds_angstrom": {"Si110": 1.655}, "iao_charge": -0.51, "F 1s binding energy from the valence edge of Si, eV": {"HSE06": 686.27, "r²SCAN": 686.61, "PBEsol": 686.58}}, {"atom": "Si109", "which": "2.0 Å from the defect's centre", "place": "1.0 Å into the Si from interface 1", "bonds_angstrom": {"O222": 1.608, "H119": 1.796, "Si105": 2.355, "Si100": 2.394}, "iao_charge": 0.86, "Si 2p shift, eV": {"HSE06": 2.61}, "change_eV": {"HSE06": 1.35}}, {"atom": "Si110", "which": "bonded to the added F", "place": "1.1 Å into the Si from interface 1", "bonds_angstrom": {"O224": 1.617, "F237": 1.655, "Si101": 2.31, "Si102": 2.347}, "iao_charge": 1.07, "Si 2p shift, eV": {"HSE06": 2.55, "r²SCAN": 2.55, "PBEsol": 2.26}, "parts_of_PBEsol's_shift_eV": {"initial_state": 1.6, "final_state": 0.66}, "change_eV": {"HSE06": 1.5, "r²SCAN": 1.5, "PBEsol": 1.32}, "parts_of_PBEsol's_change_eV": {"initial_state": 0.94, "final_state": 0.38}}, {"atom": "O222", "which": "2.5 Å from the defect's centre", "place": "0.6 Å into the amorphous Si₄O₅N₂ from interface 1", "bonds_angstrom": {"Si109": 1.608, "Si180": 1.631}, "bond_angles_degrees": [158], "iao_charge": -0.89, "O 1s shift, eV": {"HSE06": -0.03, "r²SCAN": -0.08, "PBEsol": -0.14}, "parts_of_PBEsol's_shift_eV": {"initial_state": 0.63, "final_state": -0.77}, "change_eV": {"HSE06": 0.75, "r²SCAN": 0.71, "PBEsol": 0.63}, "parts_of_PBEsol's_change_eV": {"initial_state": 0.55, "final_state": 0.08}}], "near_atoms_angstrom": {"F237": [0.0, 0.21, 0.32], "Si110": [-0.03, 1.77, -0.23], "Si109": [0.03, -1.98, -0.09], "O222": [0.32, -2.01, 1.49], "O224": [-0.35, 2.66, 1.08], "Si105": [2.0, -1.78, -1.37], "Si100": [-2.05, -1.97, -1.28], "Si101": [-1.9, 1.9, -1.57], "Si102": [2.08, 2.02, -1.22], "O231": [-2.15, -0.1, 2.39], "Si95": [1.96, 0.16, -2.73], "Si92": [-1.9, -0.07, -2.79], "H119": [0.0, -3.78, -0.15], "O206": [-0.38, 1.6, 3.49], "Si176": [-1.27, 0.2, 3.72], "Si169": [0.09, 2.94, 2.62], "Si180": [0.22, -2.52, 3.04], "O223": [1.71, 3.17, 2.53], "Si97": [2.0, -3.74, -2.7], "Si93": [-1.91, -3.84, -2.68], "Si112": [0.04, -5.36, -0.04]}, "PBEsol's initial-state changes of the near atoms' lines, with no hole, eV": {"Si110 2p": 0.94, "Si109 2p": 1.05, "O222 1s": 0.55, "O224 1s": 0.53, "Si105 2p": 0.45, "Si100 2p": 0.45, "Si101 2p": 0.32, "Si102 2p": 0.33, "O231 1s": 0.24, "Si95 2p": 0.44, "Si92 2p": 0.45, "O206 1s": 0.42, "Si176 2p": 0.4, "Si169 2p": 0.36, "Si180 2p": 0.37, "O223 1s": 0.32, "Si97 2p": 0.27, "Si93 2p": 0.3, "Si112 2p": 0.93}}, {"charge": "0", "net_spin_moment_mu_B": 1, "hirshfeld_spins_in_dft's_HSE06": {"Si112": 0.47}, "Fermi levels at which our DFT code's HSE06 has it lowest of the charges that stayed at the defect, in eV over the valence edge of Si where that layer comes nearest, in a gap of 1.13 eV": [1.05, 1.06], "place": "0.9 Å into the Si from interface 1", "new_bonds_angstrom": {"Si109–H119": 1.53, "Si110–F237": 1.62}, "broken_bonds_angstrom": {"Si109–Si110": 4.06, "Si112–H119": 2.11}, "atoms_with_a_hole": [{"atom": "F237", "which": "added", "place": "0.6 Å into the Si from interface 1", "bonds_angstrom": {"Si110": 1.616}, "iao_charge": -0.54, "F 1s binding energy from the valence edge of Si, eV": {"HSE06": 685.22, "r²SCAN": 685.6, "PBEsol": 685.65}}, {"atom": "Si109", "which": "2.2 Å from the defect's centre", "place": "1.0 Å into the Si from interface 1", "bonds_angstrom": {"H119": 1.528, "O222": 1.636, "Si105": 2.351, "Si100": 2.384}, "iao_charge": 0.72, "Si 2p shift, eV": {"HSE06": 1.06, "r²SCAN": 1.08, "PBEsol": 0.92}, "parts_of_PBEsol's_shift_eV": {"initial_state": 0.6, "final_state": 0.32}, "change_eV": {"HSE06": -0.2, "r²SCAN": -0.18, "PBEsol": -0.2}, "parts_of_PBEsol's_change_eV": {"initial_state": -0.29, "final_state": 0.09}}, {"atom": "Si110", "which": "bonded to the added F", "place": "1.1 Å into the Si from interface 1", "bonds_angstrom": {"F237": 1.616, "O224": 1.619, "Si101": 2.318, "Si102": 2.353}, "iao_charge": 1.09, "Si 2p shift, eV": {"HSE06": 1.92, "r²SCAN": 1.95, "PBEsol": 1.7}, "parts_of_PBEsol's_shift_eV": {"initial_state": 1.02, "final_state": 0.68}, "change_eV": {"HSE06": 0.87, "r²SCAN": 0.9, "PBEsol": 0.77}, "parts_of_PBEsol's_change_eV": {"initial_state": 0.37, "final_state": 0.4}}, {"atom": "O222", "which": "2.4 Å from the defect's centre", "place": "0.6 Å into the amorphous Si₄O₅N₂ from interface 1", "bonds_angstrom": {"Si180": 1.615, "Si109": 1.636}, "bond_angles_degrees": [147], "iao_charge": -0.9, "O 1s shift, eV": {"HSE06": -0.82, "r²SCAN": -0.83, "PBEsol": -0.8}, "parts_of_PBEsol's_shift_eV": {"initial_state": -0.08, "final_state": -0.72}, "change_eV": {"HSE06": -0.04, "r²SCAN": -0.04, "PBEsol": -0.03}, "parts_of_PBEsol's_change_eV": {"initial_state": -0.16, "final_state": 0.13}}], "near_atoms_angstrom": {"F237": [0.04, 0.33, 0.31], "Si110": [-0.05, 1.86, -0.21], "Si109": [0.01, -2.2, -0.11], "O222": [0.29, -1.91, 1.48], "Si105": [1.93, -1.71, -1.38], "O224": [-0.43, 2.69, 1.13], "Si100": [-2.04, -1.9, -1.29], "Si101": [-1.91, 1.97, -1.58], "Si102": [2.05, 2.11, -1.23], "O231": [-2.17, -0.06, 2.38], "Si95": [1.93, 0.23, -2.73], "H119": [0.02, -3.72, -0.17], "Si180": [0.2, -2.49, 2.99], "O206": [-0.38, 1.62, 3.52], "Si176": [-1.28, 0.22, 3.71], "Si169": [0.07, 2.96, 2.64], "O223": [1.69, 3.2, 2.51], "Si97": [1.98, -3.67, -2.7], "N134": [-0.68, -4.03, 2.89], "Si93": [-1.92, -3.79, -2.68], "Si112": [0.05, 5.72, -0.04]}, "PBEsol's initial-state changes of the near atoms' lines, with no hole, eV": {"Si110 2p": 0.37, "Si109 2p": -0.29, "O222 1s": -0.16, "Si105 2p": -0.03, "O224 1s": 0.01, "Si100 2p": -0.05, "Si101 2p": -0.03, "Si102 2p": -0.01, "O231 1s": -0.09, "Si95 2p": 0.1, "Si180 2p": -0.1, "O206 1s": 0.06, "Si176 2p": 0.05, "Si169 2p": -0.05, "O223 1s": 0.01, "Si97 2p": -0.07, "N134 1s": 0.01, "Si93 2p": -0.02, "Si112 2p": 0.27}}, {"charge": "−1", "net_spin_moment_mu_B": 0, "Fermi levels at which our DFT code's HSE06 has it lowest of the charges that stayed at the defect, in eV over the valence edge of Si where that layer comes nearest, in a gap of 1.13 eV": [1.06, 1.13], "place": "1.0 Å into the Si from interface 1", "new_bonds_angstrom": {"Si109–H119": 1.58, "Si109–F237": 1.7, "Si110–Si112": 2.48}, "broken_bonds_angstrom": {"Si109–Si110": 4.66, "Si112–H119": 2.84}, "atoms_with_a_hole": [{"atom": "F237", "which": "added", "place": "0.9 Å into the Si from interface 1", "bonds_angstrom": {"Si109": 1.698}, "iao_charge": -0.61, "F 1s binding energy from the valence edge of Si, eV": {"HSE06": 682.83, "r²SCAN": 683.27, "PBEsol": 683.49}}, {"atom": "Si109", "which": "bonded to the added F", "place": "0.9 Å into the Si from interface 1", "bonds_angstrom": {"H119": 1.577, "O222": 1.664, "F237": 1.698, "Si105": 2.339, "Si100": 2.393}, "iao_charge": 0.94, "Si 2p shift, eV": {"HSE06": 0.56, "r²SCAN": 0.63, "PBEsol": 0.5}, "parts_of_PBEsol's_shift_eV": {"initial_state": -0.08, "final_state": 0.58}, "change_eV": {"HSE06": -0.7, "r²SCAN": -0.63, "PBEsol": -0.62}, "parts_of_PBEsol's_change_eV": {"initial_state": -0.97, "final_state": 0.35}}, {"atom": "Si110", "which": "2.5 Å from the defect's centre", "place": "1.1 Å into the Si from interface 1", "bonds_angstrom": {"O224": 1.639, "Si101": 2.364, "Si102": 2.384, "Si112": 2.48}, "iao_charge": 0.6, "Si 2p shift, eV": {"HSE06": 0.5, "r²SCAN": 0.52, "PBEsol": 0.47}, "parts_of_PBEsol's_shift_eV": {"initial_state": 0.2, "final_state": 0.27}, "change_eV": {"HSE06": -0.55, "r²SCAN": -0.53, "PBEsol": -0.46}, "parts_of_PBEsol's_change_eV": {"initial_state": -0.45, "final_state": -0.01}}, {"atom": "O222", "which": "2.7 Å from the defect's centre", "place": "0.7 Å into the amorphous Si₄O₅N₂ from interface 1", "bonds_angstrom": {"Si180": 1.586, "Si109": 1.664}, "bond_angles_degrees": [149], "iao_charge": -0.91, "O 1s shift, eV": {"HSE06": -1.74, "r²SCAN": -1.73, "PBEsol": -1.62}, "parts_of_PBEsol's_shift_eV": {"initial_state": -1.04, "final_state": -0.58}, "change_eV": {"HSE06": -0.96, "r²SCAN": -0.93, "PBEsol": -0.84}, "parts_of_PBEsol's_change_eV": {"initial_state": -1.12, "final_state": 0.28}}], "near_atoms_angstrom": {"F237": [-0.08, -0.43, 0.1], "Si109": [0.06, -2.12, 0.05], "O224": [-0.35, 2.05, 1.38], "Si110": [0.02, 2.54, -0.14], "O222": [0.42, -2.14, 1.67], "Si101": [-1.8, 1.77, -1.45], "Si102": [2.07, 1.83, -1.12], "Si105": [1.97, -2.0, -1.3], "Si100": [-1.98, -2.19, -1.2], "Si92": [-1.85, -0.25, -2.64], "Si95": [1.98, -0.05, -2.61], "O231": [-2.09, -0.38, 2.51], "H119": [0.1, -3.69, -0.03], "Si169": [0.15, 2.55, 2.82], "Si180": [0.26, -2.83, 3.09], "O223": [1.76, 2.85, 2.63], "Si94": [2.1, 3.74, -2.55], "Si91": [-1.93, 3.73, -2.7], "Si112": [0.07, 5.02, 0.0], "N134": [-0.62, -4.39, 2.91], "Si103": [-1.85, 5.55, -1.21]}, "PBEsol's initial-state changes of the near atoms' lines, with no hole, eV": {"Si109 2p": -0.97, "O224 1s": -0.58, "Si110 2p": -0.45, "O222 1s": -1.12, "Si101 2p": -0.27, "Si102 2p": -0.32, "Si105 2p": -0.76, "Si100 2p": -0.8, "Si92 2p": -0.25, "Si95 2p": -0.33, "O231 1s": -0.44, "Si169 2p": -0.45, "Si180 2p": -0.65, "O223 1s": -0.26, "Si94 2p": -0.42, "Si91 2p": -0.48, "Si112 2p": 0.0, "N134 1s": -0.28, "Si103 2p": -0.21}}], "agreement_of_the_functionals_on_the_changes": {"margin": 0.1, "all methods": {"on_each_atom's_sign": {"agree": 7, "disagree": 0, "too_close_to_tell": 1}, "on_each_pair's_order": {"agree": 27, "disagree": 0, "too_close_to_tell": 1}}, "r²SCAN against HSE06": {"on_each_atom's_sign": {"agree": 7, "disagree": 0, "too_close_to_tell": 1}, "on_each_pair's_order": {"agree": 27, "disagree": 0, "too_close_to_tell": 1}, "mean_difference": 0.0162, "mean_absolute_difference_as_percent_of_the_mean_size": 3.8, "mean_absolute_difference_in_changes_between_atoms_as_percent_of_their_mean_size": 3.5}, "PBEsol against HSE06": {"on_each_atom's_sign": {"agree": 7, "disagree": 0, "too_close_to_tell": 1}, "on_each_pair's_order": {"agree": 28, "disagree": 0}, "mean_difference": -0.0125, "mean_absolute_difference_as_percent_of_the_mean_size": 12.6, "mean_absolute_difference_in_changes_between_atoms_as_percent_of_their_mean_size": 12.7}}, "median minutes for one hole on 32 CPUs, with each functional starting from the last one's orbitals": {"PBEsol": 3.6, "r²SCAN": 4.5, "HSE06": 17.6}, "run_times": ["single points of the ground state in VASP, in PBEsol, then r²SCAN, then HSE06, 4 runs (236 to 237 atoms): 1,763 to 3,163 s each on 32 vCPUs (AMD EPYC).", "single points with a core hole in VASP, in PBEsol, then r²SCAN, then HSE06, 22 runs (236 to 237 atoms): 923 to 4,873 s each on 32 vCPUs (AMD EPYC, Intel Xeon).", "single points with a core hole and no empty bands in VASP, from PBEsol's ground state, in PBEsol, then r²SCAN (237 atoms): 676 s on 32 vCPUs (Intel Xeon)."]}